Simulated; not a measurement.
{"formula": "CsI", "space_group": "Pm-3m", "property": "the electronic and static permittivities, Born charges and optical vibrations at Γ", "method": {"name": "the dielectric response, starting from the crystal as relaxed in BLYP", "program": "our DFT code", "run_in": "BLYP", "as_run": ["Our DFT code calculated the response to a field and the vibrations at Γ by perturbation theory in BLYP, for the relaxed crystal."], "by_quantity": ["birefringence: BLYP, of the electrons alone, at long wavelengths; in size", "refractive index: BLYP, of the electrons alone, at long wavelengths"], "in_general": "Perturbation theory gives the electronic permittivity and, except in most magnets, the Born charges. Where it can't take the ground state's functional, another stands in. Harmonic vibrations give the ions' part. Against measurements, r²SCAN's electronic permittivity was typically 5% off (HSE06's 2%), at worst 31% high or 66% low, and the top frequency 3%. Across 120 crystals, r²SCAN's static permittivity was typically 4% off below 20, and 21% above. Our DFT code gives the electrons' response and force constants. A repeat uses VASP. Our own scripts take slopes where runs give only forces or Berry phases, impose symmetry and sum rules, find the modes, and apply Gonze and Lee's formulas."}, "notes": ["Our DFT code calculated the response to a field and the vibrations at Γ by perturbation theory in BLYP, for the relaxed crystal."], "structure": {"cell": {"a": 4.822}, "sites": [["Cs", "1a", 0, 0, 0], ["I", "1b", 0.5, 0.5, 0.5]], "relaxed_in": "BLYP", "starting_structure": "a measured one from the Crystallography Open Database"}, "values": {"electronic_permittivity": 2.95, "static_permittivity": 12.2, "refractive_index": 1.718, "birefringence": 0, "lowest_optical_vibration_at_Γ_in_cm⁻¹": 36, "highest_vibration_at_Γ_without_the_longitudinal_shift_in_cm⁻¹": 36, "highest_vibration_at_Γ_with_the_longitudinal_shift_in_cm⁻¹": 72}, "notes_on_the_results": {"notes": ["Electronic permittivity ε∞, with the ions held: 2.95. Well below the gap and above the vibrations, the mean gives a refractive index of 1.718.", "Born charges in e, as means over directions: Cs +1.32, I −1.32.", "Static permittivity, with the ions free and the cell held: 12.2. The ions' part comes from the vibration at 36 cm⁻¹, whose kinetic energy is 51% I and 49% Cs.", "Optical vibrations at Γ, without the longitudinal shift, in cm⁻¹: 36* (×3). Those marked * are infrared-active. With the field that a long polar wave brings, the highest frequency in any direction is 72 cm⁻¹."]}, "run_times": {"this_calculation": ["Our DFT code, BLYP DFPT Γ-point phonons, permittivity and Born charges with their ground state (2 atoms, 5×5×5 k-mesh, 6×6×6 k-mesh for the field's response in a reduced basis): 9 s on 4 vCPUs (Intel Xeon)."]}}